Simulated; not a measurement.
{"formula": "La3Fe2Sn7", "space_group": "Cmmm", "property": "Mössbauer parameters", "of": {"nucleus": "119Sn"}, "method": {"name": "r²SCAN", "program": "dft", "known_error": "In our tests its isomer shifts missed 27 measured ones by 0.12 mm/s on average, and its splittings were typically a quarter off, and too large for tin(II)."}, "notes": ["The parameters are for atoms at rest. Velocities are for the γ ray of 23.87 keV. The splitting has the sign of eQVzz, for the excited level's tabulated quadrupole moment Q of −132 mb (Stone, IAEA, INDC(NDS)-0833, 2021). A site's number counts its element's sites in the structure's order.", "The hyperfine field rests on the calculated magnetic order, leaves out its orbital and dipolar parts, and isn't given as a value. At Sb in Pd₂MnSb it was 15% too large (Phys. Rev. C 13, OSTI 7362589).", "The isomer shift is against CaSnO₃ or SnO₂, from the density at the nucleus by a straight line that is fitted to the measured shifts of 27 sites. How well it ranks similar crystals hasn't been tested.", "Spin–orbit coupling is left out, which can move the gradients at and beside Sn. In our tests it moved some heavy elements' by next to nothing, and Bi's in Bi₂Se₃ by over half.", "The gradients are those of the magnetic state, whose order, uneven filling of the orbitals or slight distortion can give a site a gradient or an asymmetry that the structure's symmetry forbids.", "The remaining notes are on the crystal's structure and ground state.", "r²SCAN puts the magnetic metals Cr, Fe and Co too low in energy beside many of their compounds, so one that has been made can seem unstable, most of all where that element is among its competing phases.", "r²SCAN can give a metal moments that are too large, or that the real one lacks, and can choose the wrong order."], "caution": "The crystal's structure or ground state is in some doubt; see the notes after the results.", "structure": {"cell": {"a": 4.692, "b": 27.876, "c": 4.701}, "sites": [["La", "2a", 0, 0, 0], ["La", "4j", 0, 0.3163, 0.5], ["Fe", "4i", 0, 0.1274, 0], ["Sn", "2c", 0.5, 0, 0.5], ["Sn", "4i", 0, 0.2187, 0], ["Sn", "4i", 0, 0.4112, 0], ["Sn", "4j", 0, 0.089, 0.5]], "relaxed_in": "r²SCAN", "starting_structure": "a calculated one from the Alexandria database"}, "values": {"sites": {"Sn1": {"isomer_shift_mm_per_s": 2.47, "quadrupole_splitting_mm_per_s": -1.92, "Vzz_1e21_V_per_m2": 23.0, "asymmetry": 0.16, "Vzz_axis": "along b", "contact_hyperfine_field_T": null}, "Sn2": {"isomer_shift_mm_per_s": 1.9, "quadrupole_splitting_mm_per_s": -1.21, "Vzz_1e21_V_per_m2": 14.5, "asymmetry": 0.21, "Vzz_axis": "along a", "contact_hyperfine_field_T": null}, "Sn3": {"isomer_shift_mm_per_s": 2.08, "quadrupole_splitting_mm_per_s": -1.9, "Vzz_1e21_V_per_m2": 22.8, "asymmetry": 0.15, "Vzz_axis": "along c", "contact_hyperfine_field_T": null}, "Sn4": {"isomer_shift_mm_per_s": 2.09, "quadrupole_splitting_mm_per_s": -1.76, "Vzz_1e21_V_per_m2": 20.9, "asymmetry": 0.29, "Vzz_axis": "along a", "contact_hyperfine_field_T": null}}, "mean_isomer_shift_mm_per_s": 2.09}, "ground_state": {"method": "r²SCAN", "program": "dft", "energy_above_hull_meV_per_atom": 74, "magnetic_order": "antiferromagnetic"}, "notes_on_the_results": {"notes": ["At Sn1 the calculation gives a contact hyperfine field of zero.", "At Sn2 the calculation gives a contact hyperfine field of size 1.6 T.", "At Sn3 the calculation gives a contact hyperfine field of size 0.6 T.", "At Sn4 the calculation gives a contact hyperfine field of size 7.1 T.", "By Löwdin's projections, Sn1's valence shell holds 1.51 s and 2.47 p electrons, of which the p orbital along the axis of Vzz holds 0.66 electrons, and the two across it 0.90 each on average; Sn3's valence shell holds 1.46 s and 2.78 p electrons, of which the p orbital along the axis of Vzz holds 0.77 electrons, and the two across it 1.00 each on average; Sn4's valence shell holds 1.46 s and 2.80 p electrons, of which the p orbital along the axis of Vzz holds 0.79 electrons, and the two across it 1.00 each on average. These counts move charge from anions to cations, so they compare only between sites with like neighbours, and to about 0.03 electron. In our tests such counts followed large changes of a gradient, but not always those of about 10%. In a few test crystals an s electron was worth about +3.6 mm/s of shift, and a p electron −0.4.", "The remaining notes are on the crystal's structure and ground state.", "In its magnetic order, a distortion shifts atoms by up to 0.02 Å, which is averaged out in the structure that is given."]}, "run_times": {"this_property": ["r²SCAN single point with electric field gradients, 2 runs (24 atoms, spin-polarised): 2.0 min (168 k-points) and 5.7 min (336 k-points) on 16 vCPUs (AMD EPYC).", "r²SCAN single point (24 atoms, 168 k-points, spin-polarised): 2.9 min on 16 vCPUs (AMD EPYC).", "Together these used 2.8 vCPU-hours."]}}